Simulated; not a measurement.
{"material": "Fm-3m ScS(100) on Fddd TiGe₂(010)", "family": "joints between two conductors", "design": {"substrate": "TiGe2", "film": "ScS", "fit": 1}, "method": "One abrupt interface between two stoichiometric slabs in vacuum, at 0 K, with the film strained to the substrate. Indices are on the axes of each space group's standard setting. Each crystal was relaxed beforehand in r²SCAN+rVV10 in VASP. The learned potential PET-MAD ranked its faces and endings, and with D3 chose the arrangement, and but for magnetic metals and some other magnets set the film's thinning and inner displacements and each slab's far face, which DFT holds as they are. r²SCAN+rVV10 in our DFT code (PAW, 480 eV, dipole correction) relaxed up to 6 Å on each side of the interface, and the same atoms of each slab alone, for up to three pairs of endings. The values are those of the pair with the highest work of separation less the cost of its two cuts, which is the potential's less what the bare slabs gain in DFT.", "check_against_measurements": {"summary": "The works were compared with published values for 30 pairs. The 6 pairs of solid elements, whose values rest on estimated surface energies, were 0.27 J/m² off (root mean square), but the 24 of a metal on a carbide, nitride or boride, mostly measured as liquid drops and then raised by 28% (the median by which the solid metals' calculated surface energies exceed their liquids' measured surface tensions), were 1.3 J/m² too high on average, and their differences hardly beat predicting none (1.15 against 1.26 J/m²). The work functions of 41 faces, nearly all of elements, were 0.31 eV off, and 0.11 eV too low on average. Works between other compounds, and the distance, are unchecked. About a fifth of the library was added after this comparison: most of its magnets, ordered alloys and semimetals, every crystal of over 24 atoms, and those with Pr, Nd or a noble gas.", "properties": {"work of separation": {"bar": "missed, with an error in a change of 1.18 J/m², against a bar of 0.45 and 1.44 for predicting no change", "least_change_taken_as_resolved": "1.45 J/m²"}, "contact potential": {"bar": "missed, with an error in a change of 0.41 eV, against a bar of 0.30 and 0.82 for predicting no change", "least_change_taken_as_resolved": "0.45 eV"}}}, "warnings": ["Nothing tests how far the two crystals would react in time, or whether this interface could be grown. Other faces, endings or oxygen contents can give very different values."], "substrate": {"formula": "TiGe2", "space_group": "Fddd", "lattice_lengths_A": [5.016, 8.589, 8.74], "face": "(010)", "cells_in_the_ending": 1, "outer_planes_before_relaxing": "Ge, Ti at 0.7 Å, Ge at 1.4 Å, Ge at 2.1 Å", "on_the_relaxed_bare_face": "each element's outermost atom lies at a depth of 0.0 Å for Ge and 0.7 Å for Ti", "bare_work_function_eV": 4.66}, "film": {"formula": "ScS", "space_group": "Fm-3m", "lattice_lengths_A": [5.205, 5.205, 5.205], "face": "(100)", "cells_in_the_ending": 1, "outer_planes_before_relaxing": "ScS, ScS at 2.6 Å", "on_the_relaxed_bare_face": "each element's outermost atom lies at a depth of 0.0 Å for S and 0.4 Å for Sc", "note": "The lattice lengths are the unstrained crystal's, and the bare levels the strained film's.", "bare_work_function_eV": 2.77}, "fit": "5 cells of ScS(100) on 3 of TiGe₂(010), with [001] along [101], in 65.8 Å² and 104 atoms; the film is strained by +0.3% and −3.2% in the plane and +0.6% along its normal", "values": {"work_of_separation_J_per_m2": 1.1, "shortest_distance_across_A": 2.76, "contact_potential_eV": -1.89}, "standard_errors": {}, "definitions": {"work_of_separation_J_per_m2": "The energy to part the interface into two relaxed slabs, with the film still strained.", "shortest_distance_across_A": "The shortest distance between an atom of the substrate and one of the film.", "contact_potential_eV": "The film's work function less the substrate's, on the bare faces that join."}, "search": ["the learned potential PET-MAD, with D3's dispersion, relaxed 32 placings, and has a work of separation of 1.25 J/m² for this one", "TiGe₂ ends, before relaxing and in one cell of its face, in Ge, Ti at 0.7 Å, Ge at 1.4 Å, Ge at 2.1 Å", "ScS ends, before relaxing and in one cell of its face, in ScS, ScS at 2.6 Å"], "other_endings": [], "bonding": "shortest distance across 2.76 Å (Sc–Ge, the film's atom first); contacts within 1.17 times their covalent radii and 0.7 Å of both atoms' shortest: Sc–Ge 12.2 per nm² at 2.76–3.11 Å, Sc–Ti 6.1 per nm² at 3.27–3.52 Å", "structure": {"cell_A": [[-2.508, 4.37, 0.0], [-12.539, -4.37, 0.0], [0.0, 0.0, 38.4]], "symbols": "Ge Ti Ge Ge Ti Ge Ge Ti Ge Ge Ti Ge Ge Ti Ge Ge Ti Ge Ge Ti Ge Ge Ti Ge Ge Ti Ge Ge Ti Ge Ge Ti Ge Ge Ti Ge Ge Ti Ge Ge Ti Ge Ge Ti Ge Ge Ti Ge Ge Ti Ge Ge Ti Ge Sc S Sc S Sc S Sc S Sc S Sc S Sc S Sc S Sc S Sc S Sc S Sc S Sc S Sc S Sc S Sc S Sc S Sc S Sc S Sc S Sc S Sc S Sc S Sc S Sc S", "substrate_atoms": 54, "positions_from_the_learned_potential_A": [[-6.26, 2.19, 6.68], [-10.03, 0.0, 7.4], [-8.77, 2.18, 7.89], [-7.52, -0.0, 8.5], [-6.27, 2.18, 9.45], [-10.03, -0.0, 10.12], [-6.27, -2.18, 10.76], [-7.52, 0.0, 11.49], [-6.27, 2.18, 12.22], [-10.03, 0.0, 12.95], [-6.27, -2.18, 13.65], [-7.53, -0.0, 14.38], [-6.29, 2.21, 15.05], [-10.01, -0.01, 15.8], [-3.84, 2.27, 16.59], [-7.53, 0.0, 17.27], [-6.31, 2.22, 17.77], [-9.86, 0.06, 18.56], [-13.78, -2.18, 6.68], [-5.01, 0.0, 7.4], [-3.75, 2.18, 7.89], [-2.5, -0.0, 8.5], [-1.25, 2.18, 9.45], [-5.01, -0.0, 10.12], [-3.76, 2.19, 10.76], [-2.51, 0.0, 11.49], [-1.25, 2.18, 12.22], [-5.02, 0.0, 12.95], [-3.78, 2.2, 13.69], [-2.53, 0.02, 14.37], [-1.26, 2.18, 15.04], [-5.04, 0.02, 15.8], [-11.23, -2.24, 16.59], [-2.66, 0.08, 17.54], [-1.26, 2.18, 17.66], [-5.2, -0.03, 18.58], [-8.77, -2.18, 6.68], [-15.04, 0.0, 7.4], [-11.28, -2.19, 7.89], [-12.54, -0.0, 8.5], [-8.78, -2.19, 9.45], [-15.04, -0.0, 10.12], [-11.29, -2.18, 10.76], [-12.54, 0.0, 11.49], [-8.78, -2.18, 12.22], [0.0, 0.0, 12.95], [-11.27, -2.2, 13.68], [-12.51, -0.02, 14.37], [-8.77, -2.21, 15.06], [-12.53, -4.37, 15.7], [-6.28, -2.18, 16.56], [-12.45, -0.05, 17.54], [-8.76, -2.2, 17.78], [-2.53, 4.36, 18.3], [-13.36, -0.39, 31.38], [-12.1, -2.58, 31.72], [-12.1, -2.58, 29.02], [-13.36, -0.39, 28.92], [-13.35, -0.39, 26.37], [-12.1, -2.57, 26.37], [-12.12, -2.56, 23.76], [-13.36, -0.38, 23.72], [-13.36, -0.39, 20.46], [-12.12, -2.56, 21.16], [-1.82, 0.48, 31.38], [-3.07, 2.67, 31.72], [-3.07, 2.67, 29.02], [-1.82, 0.48, 28.92], [-1.82, 0.49, 26.37], [-3.07, 2.67, 26.37], [-3.06, 2.67, 23.77], [-1.81, 0.48, 23.73], [-1.85, 0.46, 20.4], [-3.06, 2.64, 21.18], [-6.34, -2.14, 31.38], [-7.59, 0.04, 31.72], [-7.59, 0.05, 29.02], [-6.33, -2.14, 28.92], [-6.33, -2.13, 26.37], [-7.59, 0.05, 26.37], [-7.59, 0.05, 23.78], [-6.34, -2.14, 23.73], [-6.32, -2.13, 20.26], [-7.58, 0.04, 21.22], [-5.33, 1.36, 31.38], [-4.08, -0.83, 31.72], [-4.08, -0.83, 29.02], [-5.33, 1.36, 28.92], [-5.33, 1.36, 26.37], [-4.08, -0.82, 26.37], [-4.06, -0.86, 23.79], [-5.31, 1.33, 23.74], [-5.32, 1.27, 21.07], [-4.02, -0.9, 21.24], [-9.85, -1.27, 31.38], [-11.1, 0.92, 31.72], [-11.1, 0.92, 29.02], [-9.85, -1.27, 28.92], [-9.84, -1.26, 26.37], [-11.1, 0.93, 26.37], [-11.11, 0.96, 23.78], [-9.87, -1.23, 23.74], [-9.84, -1.19, 21.08], [-11.16, 0.98, 21.21]], "relaxed_positions_A": [[-6.26, 2.19, 6.68], [-10.03, 0.0, 7.4], [-8.77, 2.18, 7.89], [-7.52, -0.0, 8.5], [-6.27, 2.18, 9.45], [-10.03, -0.0, 10.12], [-6.27, -2.18, 10.76], [-7.52, 0.0, 11.49], [-6.27, 2.18, 12.22], [-10.03, 0.0, 12.95], [-6.27, -2.18, 13.67], [-7.52, 0.0, 14.4], [-6.29, 2.21, 15.06], [-10.03, -0.01, 15.81], [-3.83, 2.24, 16.61], [-7.53, 0.0, 17.33], [-6.32, 2.22, 17.79], [-9.87, 0.02, 18.57], [-13.78, -2.18, 6.68], [-5.01, 0.0, 7.4], [-3.75, 2.18, 7.89], [-2.5, -0.0, 8.5], [-1.25, 2.18, 9.45], [-5.01, -0.0, 10.12], [-3.76, 2.19, 10.76], [-2.51, 0.0, 11.49], [-1.25, 2.18, 12.22], [-5.02, 0.0, 12.95], [-3.78, 2.2, 13.71], [-2.53, 0.02, 14.37], [-1.26, 2.19, 15.05], [-5.03, 0.02, 15.81], [-11.23, -2.22, 16.62], [-2.64, 0.06, 17.54], [-1.26, 2.19, 17.67], [-5.2, -0.0, 18.59], [-8.77, -2.18, 6.68], [-15.04, 0.0, 7.4], [-11.28, -2.19, 7.89], [-12.54, -0.0, 8.5], [-8.78, -2.19, 9.45], [-15.04, -0.0, 10.12], [-11.29, -2.18, 10.76], [-12.54, 0.0, 11.49], [-8.78, -2.18, 12.22], [0.0, 0.0, 12.95], [-11.28, -2.19, 13.71], [-12.52, -0.01, 14.37], [-8.77, -2.2, 15.07], [-12.54, -4.37, 15.74], [-6.28, -2.18, 16.56], [-12.44, -0.04, 17.53], [-8.74, -2.21, 17.8], [-2.53, 4.36, 18.33], [-13.34, -0.41, 31.45], [-12.09, -2.59, 31.78], [-12.09, -2.59, 29.08], [-13.34, -0.41, 28.98], [-13.34, -0.4, 26.43], [-12.08, -2.58, 26.43], [-12.08, -2.57, 23.8], [-13.35, -0.39, 23.78], [-13.38, -0.46, 20.46], [-12.08, -2.58, 21.23], [-1.81, 0.47, 31.45], [-3.06, 2.65, 31.78], [-3.06, 2.65, 29.08], [-1.81, 0.47, 28.98], [-1.8, 0.47, 26.43], [-3.06, 2.66, 26.43], [-3.06, 2.65, 23.81], [-1.8, 0.47, 23.78], [-1.76, 0.52, 20.44], [-3.06, 2.64, 21.24], [-6.32, -2.15, 31.45], [-7.57, 0.03, 31.78], [-7.57, 0.03, 29.08], [-6.32, -2.15, 28.98], [-6.32, -2.15, 26.43], [-7.57, 0.04, 26.43], [-7.57, 0.04, 23.79], [-6.32, -2.15, 23.78], [-6.3, -2.15, 20.29], [-7.56, 0.03, 21.23], [-5.32, 1.34, 31.45], [-4.06, -0.84, 31.78], [-4.06, -0.84, 29.08], [-5.32, 1.34, 28.98], [-5.31, 1.35, 26.43], [-4.06, -0.84, 26.43], [-4.03, -0.86, 23.79], [-5.3, 1.32, 23.82], [-5.32, 1.26, 21.19], [-3.99, -0.89, 21.24], [-9.83, -1.28, 31.45], [-11.08, 0.91, 31.78], [-11.08, 0.91, 29.08], [-9.83, -1.28, 28.98], [-9.83, -1.27, 26.43], [-11.08, 0.91, 26.43], [-11.11, 0.94, 23.79], [-9.84, -1.25, 23.82], [-9.81, -1.19, 21.19], [-11.14, 0.96, 21.23]], "largest_force_eV_per_A": 0.024}, "run_times": ["structure search with the learned potential PET-MAD and D3 (104 atoms): 104 s on 16 vCPUs (AMD EPYC).", "r²SCAN+rVV10 relaxation of a slab in our DFT code, 3 runs (50 to 104 atoms): 71 to 230 s each on 16 vCPUs (Intel Xeon).", "r²SCAN+rVV10 single point of a slab in our DFT code (104 atoms): 232 s on 60 vCPUs (Intel Xeon).", "r²SCAN+rVV10 single point of a slab in our DFT code, 2 runs (50 to 54 atoms): 65 to 102 s each on 16 vCPUs (Intel Xeon)."]}